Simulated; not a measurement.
{"formula": "Bi2Fe2Al2O9", "space_group": "Pbam", "property": "band gap", "method": {"name": "HSE06, without phonons or spin–orbit coupling, but for the values that name the coupling", "program": "dft", "known_error": "In our tests on 44 magnetic insulators of 3d metals, HSE06 missed the measured gap, mostly an edge of absorption, by 0.7 eV on average, and was usually too wide."}, "notes": ["Excitations within a partly filled d shell can absorb light far below this gap.", "That is with the moments along c, and is only an estimate, since a magnet's band edges may be other states in the two methods.", "Coordinates of k are in the reciprocal axes of the conventional cell.", "The remaining notes are on the crystal's structure and ground state.", "r²SCAN+U can choose the wrong magnetic order, or give one to a crystal that really has none."], "caution": "The crystal's structure or ground state is in some doubt; see the notes after the results.", "values": {"band_gap_eV": 3.72, "gap_type": "indirect", "valence_top_at": "Γ", "conduction_bottom_at": "zone-boundary point k = (0, 0.5, 0.5)", "least_direct_gap_eV": 3.78, "least_direct_gap_at": "Γ", "band_gap_with_spin_orbit_eV": 3.66, "sizes_of_the_largest_moments_within_atomic_spheres_μB": {"Fe": 4.01}}, "structure": {"cell": {"a": 7.925, "b": 8.326, "c": 5.906}, "sites": [["Bi", "4g", 0.1827, 0.3218, 0], ["Fe", "4e", 0, 0, 0.2641], ["Al", "4h", 0.1428, 0.6579, 0.5], ["O", "2d", 0, 0.5, 0.5], ["O", "4g", 0.1519, 0.0614, 0], ["O", "4h", 0.146, 0.0901, 0.5], ["O", "8i", 0.1252, 0.7828, 0.2521]], "relaxed_in": "r²SCAN+U (U = 2.5 eV on Fe)", "starting_structure": "a calculated one from the Materials Project"}, "ground_state": {"method": "r²SCAN+U", "program": "dft", "energy_above_hull_meV_per_atom": 19, "band_gap_eV": 2.68, "band_gap_with_spin_orbit_eV": 2.61, "magnetic_order": "antiferromagnetic"}, "notes_on_the_results": {"notes": ["The gap with spin–orbit coupling is HSE06's, less the 0.06 eV that the coupling takes from the gap in r²SCAN+U on this structure.", "The remaining notes are on the crystal's structure and ground state.", "In rougher runs, whose k-points may differ, another magnetic order lies only 0.3 meV per Fe above the one that is given, and has a gap in r²SCAN+U that is about 0.5 eV narrower."]}, "run_times": {"this_property": ["HSE06 single point with band energies (30 atoms, 24 k-points, bands at 4 k-points, spin-polarised): 94 s on 16 vCPUs (AMD EPYC)."]}}